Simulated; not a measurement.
{"formula": "MgSnP", "space_group": "C2/m", "property": "band gap", "method": {"name": "HSE06, without phonons or spin–orbit coupling, but for the values that name the coupling", "program": "dft", "known_error": "In our tests on 27 semiconductors to which it gave under 1 eV, HSE06 missed the measured gap by 0.2 eV on average."}, "notes": ["The change that spin–orbit coupling makes to the gap is from HSE06 made self-consistent with it.", "The gap with the coupling is the one to compare with measurement.", "In our tests on 16 gaps under 4 eV, HSE06 with the coupling was 0.2 eV narrower than measured on average, and it can be 1 eV narrower in an ionic crystal.", "Coordinates of k are in the reciprocal axes of the conventional cell."], "caution": "Some of these results are doubtful; see the notes after them.", "values": {"band_gap_eV": 0.29, "gap_type": "direct", "valence_top_at": "zone-boundary point k = (0, 0, 0.5)", "conduction_bottom_at": "zone-boundary point k = (0, 0, 0.5)", "least_direct_gap_eV": 0.29, "band_gap_with_spin_orbit_eV": 0.12, "least_direct_gap_with_spin_orbit_eV": 0.12}, "structure": {"cell": {"a": 7.697, "b": 4.456, "c": 9.462, "beta": 105.35}, "sites": [["Mg", "4i", 0.1385, 0, 0.375], ["Sn", "4i", 0.3143, 0, 0.9431], ["P", "4i", 0.2083, 0, 0.6686]], "relaxed_in": "r²SCAN+rVV10", "starting_structure": "a calculated one from the Alexandria database"}, "ground_state": {"method": "r²SCAN+rVV10", "program": "dft", "energy_above_hull_meV_per_atom": 96, "band_gap_eV": 0.0, "band_gap_with_spin_orbit_eV": 0.0, "magnetic_order": "none"}, "notes_on_the_results": {"notes": ["In so narrow a gap the coupling may have inverted the bands, which this calculation doesn't check.", "The remaining notes are on the crystal's structure and ground state.", "The ground state's bands, in r²SCAN+rVV10, touch or overlap only slightly, and that functional can close a real gap."]}, "run_times": {"this_property": ["HSE06 single point with band energies, 6 runs (6 atoms): from 9 s (100 k-points, bands at 5 k-points) to 15 s (81 k-points, bands at 5 k-points) on 16 vCPUs (AMD EPYC), summing to 73 s.", "HSE06+SOC single point with band energies, 3 runs (6 atoms, 81 k-points): from 71 s to 80 s (both of those: bands at 5 k-points) on 16 vCPUs (AMD EPYC), summing to 3.7 min.", "Together these used 79 vCPU-minutes."]}}